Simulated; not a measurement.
{"step": "AlCl3F* → AlCl2F* + Cl*", "face": "RuAl(110)", "about": "Part of a network of reactions for the thermal atomic layer deposition of RuAl on itself. The slab was cut from the crystal at rev-vdW-DF2's lattice (a = 2.993 Å), and is 6.3 Å thick, with its lowest 50% of atoms held and Al and Ru outermost. In rev-vdW-DF2 its surface energy is 42% above that of the lowest face that was tried, (100), at chemical potentials midway between those of the film's equilibria with its two neighbouring solids. In rev-vdW-DF2's tests of this slab with Cl, CO and an adatom, a finer k-mesh than the energies' moved an energy of adsorption by up to 0.007 eV (0.4%), a wider cell (where the site was the same) by 0.01 eV (0.6%), and more held layers by 0.05 eV (2.7%), where the percentages are of those energies' mean size. The clean slab has no moment in rev-vdW-DF2, but r²SCAN+rVV10 has a magnetic state that is 1 meV an atom lower, which isn't used.", "method": "Plane-wave PAW DFT in our DFT code. rev-vdW-DF2 made the structures and vibrations, from starts that learned potentials proposed, and r²SCAN+rVV10, optB88-vdW and RPBE are single points on those structures. optB88-vdW is close kin to rev-vdW-DF2, so their agreement shows little, and RPBE has no dispersion, so it binds large fragments too weakly. A star marks what is adsorbed. Each fragment is alone in its cell on a clean face, where a film that grows is crowded and rough. Energies are electronic, with no zero-point energy unless they say so. The slab is Al32Ru32, with its lowest 32 atoms held, in a cell of 1.01 nm² by 25 Å, with a dipole correction. Its k-mesh is 2×2 shifted for structures and 3×3 for energies, which are extrapolated from a Gaussian smearing of 0.2 eV. Each energy had a search for lower electronic states. rev-vdW-DF2's also tested for a magnet, and the other methods have spin only where it found one. Wavenumbers are with the slab held still, so by the reduced mass the stretch of a bond to one of its atoms is too low, by up to about half where that atom is much the lighter. Reactants and products are each at their lowest found, and apart, from runs that aren't among those timed here. Atoms count as bonded within 1.22 times the sum of their covalent radii plus 0.1 Å, and hollows of different stacking aren't told apart.", "search": "The learned potential PET-MAD began 18 scans and 40 guesses with the bonds half made, and refined the lowest, which it also tried at 24 other places. Another learned potential climbed from 32 copies of the lowest tops. DFT tried 2 of the lowest paths, and a lower one may exist. Moves between sites and conformers are taken to be faster than the step. One calculator jumped between all these structures, which is the likely cause of any warning on its trajectory's energy.", "known_errors": ["Against 15 barriers of small molecules on Ru, Rh, Ir and NiAl, derived from measurements (three are those of functionals that match molecular beams, one of them RPBE), the mean absolute error was 0.41 eV (46% of the mean size) in rev-vdW-DF2, 0.50 (55%) in r²SCAN+rVV10, 0.35 (39%) in optB88-vdW and 0.16 (18%) in RPBE. On average rev-vdW-DF2 put the 7 from the gas 0.56 eV (77%) too low, the 5 splittings on the surface 0.29 eV (31%) too low and the 3 recombinations 0.28 eV (22%) too high. In rev-vdW-DF2, 29 differences between them of over 0.2 eV (0.87 on average) were 58% off, and 86% had the right sign. So rev-vdW-DF2 missed our pass mark (0.2 eV and 25%, with differences under 50% off and 85% right in sign). RPBE met it. Trends between faces are barely tested. No measured case had a halogen, a precursor or a large ligand, or was on Mo or a silicide.", "In all 26 whole reactions that were checked against tabulated enthalpies (of metal halides, carbonyls and RuO₄), all four methods put the way from the gaseous precursor to the film too far uphill, by a mean 1.6 to 1.9 eV a molecule (47% to 57% of the mean size). Their spread doesn't show this error, and how it's shared among the steps is unknown.", "A random 162 steps were searched again on PET-MAD alone, about three times as hard and from another seed. In rev-vdW-DF2 its top was over 0.1 eV lower (about 14% of a typical barrier) in 24, and that much higher in 11. Only 10 of the lower ones were converged saddles that lead to the products, and those were at most 0.5 eV lower.", "As a test of the program alone, VASP made r²SCAN+rVV10 single points on the same structures for 1099 steps of smaller fragments without spin. Its barriers differed from our DFT code's by a mean 0.004 eV (0.6% of their mean size), and by at most 0.03."], "outcome": "The top is a saddle that was converged on DFT's forces, with a negative curvature along its mode. DFT relaxations from its two sides gave the structures before and after it. Those could stop at 0.05 eV/Å, so either may be a shelf and no true minimum.", "top_above_the_reactants_eV": {"rev-vdW-DF2": 0.18, "r²SCAN+rVV10": 0.14, "optB88-vdW": 0.3, "RPBE": 0.38, "range": "0.24 eV, 96% of their mean size (0.16 eV without RPBE)"}, "reaction_energy_eV": {"rev-vdW-DF2": -0.42, "r²SCAN+rVV10": -0.52, "optB88-vdW": -0.28, "RPBE": -0.27, "range": "0.25 eV, 67% of their mean size (0.24 eV without RPBE)", "signs": "agree"}, "rates": {"about": "By transition-state theory, at kT/h over the highest in free energy of the top and the two sides, with no tunnelling, diffusion or count of equivalent paths. Where two fragments meet, a constant is per site, and is to be multiplied by both coverages. The adsorbate's atoms vibrate harmonically on a rigid slab, with imaginary modes and those under 50 cm⁻¹ raised to that, which understates the entropy of what is loosely bound.", "°C": [200, 300, 400], "forward": {"rev-vdW-DF2_zero_point_change_to_the_top_eV": -0.02, "rev-vdW-DF2_prefactor_over_the_top_at_300_°C_per_s": "4.1e+12", "log10_rate_constant_per_s": {"rev-vdW-DF2": [10.8, 11.2, 11.4], "r²SCAN+rVV10": [11.3, 11.5, 11.7], "optB88-vdW": [9.6, 10.1, 10.5], "RPBE": [8.8, 9.5, 10.0], "range": [2.5, 2.0, 1.7], "range_without_RPBE": [1.7, 1.4, 1.2]}}, "backward": {"rev-vdW-DF2_zero_point_change_to_the_top_eV": 0.0, "rev-vdW-DF2_prefactor_over_the_top_at_300_°C_per_s": "2.3e+12", "log10_rate_constant_per_s": {"rev-vdW-DF2": [5.9, 7.0, 7.8], "r²SCAN+rVV10": [5.4, 6.6, 7.5], "optB88-vdW": [6.2, 7.3, 8.0], "RPBE": [5.5, 6.7, 7.5], "range": [0.8, 0.7, 0.5], "range_without_RPBE": [0.8, 0.7, 0.5]}}}, "in_rev-vdW-DF2": {"apart": {"AlCl3F*": "Cl to 1 Ru (×2); F to 1 Al", "AlCl2F*": "Al to 1 Al and 2 Ru; Cl to 1 Ru (×2)", "Cl*": "Cl to 1 Al and 2 Ru"}, "along_the_path": {"before": {"eV_against_the_top_on_the_structures_mesh": -0.14, "parting_Al1–Cl2_Å": 2.22, "bonded": "Cl to 1 Al; Cl to 1 Ru (×2)"}, "top": {"eV_against_the_top_on_the_structures_mesh": 0.0, "parting_Al1–Cl2_Å": 2.42, "bonded": "Al to 1 Al; Cl to 1 Al and 2 Ru; Cl to 1 Ru (×2)"}, "after": {"eV_against_the_top_on_the_structures_mesh": -0.64, "parting_Al1–Cl2_Å": 4.41, "bonded": "Al to 1 Al and 2 Ru; Cl to 1 Al and 2 Ru; Cl to 1 Ru (×2)"}}, "at_the_top": {"bonds_to_the_slab_Å": {"Al1–Al(s)": [3.02], "Cl2–Al(s)": [2.61], "Cl2–Ru(s)": [2.63, 2.63], "Cl3–Ru(s)": [2.5], "Cl4–Ru(s)": [2.5]}, "own_bonds_Å": {"Al1–Cl2": 2.42, "Al1–Cl3": 2.19, "Al1–Cl4": 2.19, "Al1–F5": 1.67}, "bader_charge_e": -0.66, "bader_charges_e": {"Al1": 2.35, "Cl2": -0.72, "Cl3": -0.72, "Cl4": -0.72, "F5": -0.86}, "work_function_eV": {"clean": 4.91, "with_it": 5.59}, "d_band_centre_of_the_bonded_atoms_when_clean_eV": -0.83, "largest_move_of_a_slab_atom_Å": 0.17, "wavenumbers_cm-1": "82i 17 51 65 86 88 142 155 190 218 227 247 364 450 782", "structure_Å": "Al1 0.00 0.00 2.74; Cl2 -1.90 1.34 2.06; Cl3 -0.14 -2.18 2.59; Cl4 2.01 0.86 2.59; F5 -0.41 0.29 4.32; Al(s) -0.76 0.53 -0.14; Ru(s) -3.41 0.65 0.02; Ru(s) -1.75 3.00 0.02; Ru(s) -0.03 -1.91 0.10; Ru(s) 1.79 0.67 0.10"}}, "run_times": ["a search for a fragment's poses with the learned potential PET-MAD (69 atoms): 437 s on 16 vCPUs (AMD EPYC).", "a search for a step's saddles with the learned potential PET-MAD (69 atoms): 1,306 s on 16 vCPUs (Intel Xeon).", "rev-vdW-DF2 search for a saddle and its ends in our DFT code, with the learned potential PET-MAD choosing the steps (69 atoms): 508 s on 16 vCPUs (AMD EPYC).", "rev-vdW-DF2 relaxation of a slab in our DFT code (64 atoms): 22 s on 16 vCPUs (AMD EPYC).", "rev-vdW-DF2 single point on a slab in our DFT code, with a search for lower electronic states, 3 runs (64 to 69 atoms): 15 to 615 s each on 16 vCPUs (AMD EPYC, Intel Xeon).", "r²SCAN+rVV10 single point on a slab in our DFT code, with a search for lower electronic states, 2 runs (64 to 69 atoms): 202 to 273 s each on 16 vCPUs (Intel Xeon).", "optB88-vdW single point on a slab in our DFT code, with a search for lower electronic states, 2 runs (64 to 69 atoms): 29 to 100 s each on 16 vCPUs (AMD EPYC, Intel Xeon).", "RPBE single point on a slab in our DFT code, with a search for lower electronic states, 2 runs (64 to 69 atoms): 24 to 28 s each on 16 vCPUs (AMD EPYC).", "searches for saddles and their ends with a learned potential, and not DFT (69 atoms): 20 s on one shared H100.", "rev-vdW-DF2 force constants of an adsorbate by finite differences in our DFT code (69 atoms): 543 s on 16 vCPUs (Intel Xeon)."]}